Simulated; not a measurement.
{"property": "formation energy and charge levels of a defect in a 2D semiconductor or insulator", "host": "monolayer GaSe (GaSe type)", "formula": "GaSe", "defect": "Si on a site of Ga beside a vacancy on a site of Se", "symbol": "Si_Ga–v_Se", "series": ["Atoms on a site of Ga, beside a vacancy on a site of Se, in monolayer GaSe, with what is put in changing", "Monolayers with Si on the site of a cation beside a vacancy on the site of an anion, with the host changing"], "method": "Plane-wave PAW DFT in our DFT code, on a free-standing monolayer that repeats only in its plane, with no symmetry and no vibrations. r²SCAN+rVV10 made 74 rough relaxations in a cell of 48 sites at one k-point, from different sites, remade bonds, random moves and net spins, and from the lowest neutral shapes among 120 relaxations in a learned potential. The search had no starts from the learned potential PET-MAD. In 3,051 other cases its starts gave a neutral form over 0.1 eV (4% of a typical gap) below the other first starts' in 1.0%, and such a form of another defect in 2.4%. That test covered only neutral states. r²SCAN+rVV10 relaxed the lowest few at each charge in the main cell of 144 sites at Γ, and HSE06, which has no dispersion here, relaxed the lowest few of those, and each charge's shape at the next. r²SCAN+rVV10 also tried HSE06's lowest. rev-vdW-DF2 relaxed only r²SCAN+rVV10's lowest, or failing that HSE06's. Each of these three functionals has its own lattice, which is held. Forces were brought under 0.025 eV/Å. The charges from −2 to +2 were tried. The screened hybrid is a single point on HSE06's structure. It is r²SCAN with a share of exact exchange that follows the sheet's calculated screening, from 13% at short range to 100% at long range. Spin–orbit coupling is only in the values that name it, which are single points with any moment along the normal. Each listed charge's lowest state in the main cell was tested by our DFT code's search for lower electronic states. A charged cell is corrected to a lone defect by our own form of the dielectric-slab correction (after Komsa and others, Phys. Rev. X 4, 031044), with r²SCAN+rVV10's static polarisabilities and the far atoms' potentials.", "lab_check_and_known_error": "This kind missed its lab check for levels, sites and ionisation energies, and passed it for the type of doping. The levels were measured by tunnelling in Mo and W dichalcogenides on substrates, while these sheets are free, and are themselves uncertain by 0.1 to 0.35 eV. With spin–orbit shifts added, HSE06's one-electron levels missed 21 measured depths by 0.30 eV on average (14% of the gap, against a mark of 10%), mostly by being shallower, and ordered 87% of clearly different pairs rightly. Its charge transition levels missed 12 by 0.29 eV (15%), the screened hybrid's by 0.27 (14%), and both ordered only 55% rightly. HSE06 had the measured type of doping in 24 of 26 cases, and the site, shape or spin in 10 of 14, some of them measured on thicker crystals, and two hosts' ionisation energies missed by 3% on average. Before doubtful measurements were set aside those were 25 of 29, 10 of 15 and, for three hosts, 6%. No formation energy was checked against a measurement. In r²SCAN+rVV10, and mostly in Mo and W dichalcogenides, a cell about twice as large moved formation energies and levels by 0.02 eV on average (under 1% of the mean energy or gap), though a shallow carrier's can move by 0.2. In that functional VASP repeated 49 formation energies to 0.02 eV on average (0.7% of their mean size), and 99 levels to under 0.01 eV (0.3% of the gap). In 59 cases from across this kind, a search with three times the starts found an HSE06 state that was over 0.1 eV lower (4% of a typical gap) at 10 of 195 charges, by up to 0.85 eV, though at none in a Mo or W dichalcogenide.", "definitions": "A defect counts as named while its guests stay near their sites and no other atom leaves its own by most of a bond. Other defects of the same atoms, such as swaps, weren't searched in full. Charge transition levels are thermodynamic, between the lowest shapes and spins found at each charge, and include the weakly screened energy of charging a sheet in vacuum. Of the band gaps, only the screened hybrid's and G₀W₀'s have that energy too, so a level just beyond another method's edge (a negative depth) can be inside a free sheet's gap. The screened hybrid's depths can be a few tenths of an eV too large, as its gap is mostly wider than G₀W₀'s and lacks spin–orbit coupling. A substrate or a dielectric would narrow the gap, and make donors and acceptors shallower. A carrier spreads over the cell if its mean weight on the outer half of the atoms is over 60% of that on all. A charge that is only such a carrier isn't counted, and a method that doesn't hold a charge has no value for its levels. A defect that is positive at mid-gap acts as a donor, and one that is negative as an acceptor, while a neutral one may still be a deep trap. There two charges are given where a level lies within 0.1 eV, and a neutral defect's spread carrier counts as given up. The screening length is 2π times the in-plane polarisability. One-electron levels are Kohn–Sham eigenvalues above that method's valence band, aligned by the far atoms with no charge correction. They're among the ten bands on either side of the last filled one, less those that spread over the cell. Without spin or spin–orbit coupling each holds two electrons. HSE06's solid reservoirs have r²SCAN+rVV10's cells, which are scaled to its own minimum unless they hold layers, chains or molecules. In a limit that is rich in one of the host's elements, the monolayer sets the other's, and no further compound is considered. A method in which the monolayer is unstable against its elements has no such limits. Heights count from the bent sheet, and nearest atoms are in Å from the defect's middle, with z along the normal. Moments are Hirshfeld's. A small v is a vacancy.", "notes": ["Si_Ga–v_Se(0) is counted, in r²SCAN+rVV10 and the runs that start from it, with another shape. There: One Si lies 0.78 Å sideways from a site of Ga, with 3 Ga at 2.43 and 2.76 (×2) Å and 2 Se at 2.55 Å. A site of Se is empty, and around it Ga–Ga is 3.55 Å, against 3.75 Å in the perfect sheet. The two sites are 2.46 Å apart."], "host_values": {"lattice_constants_Å": {"HSE06": [3.776], "r²SCAN+rVV10": [3.751], "rev-vdW-DF2": [3.793]}, "bonds_in_HSE06_Å": {"Ga–Ga": [2.46], "Ga–Se": [2.47]}, "band_gap_eV": {"HSE06": 2.85, "screened hybrid": 3.74, "r²SCAN+rVV10": 2.59, "rev-vdW-DF2": 1.86, "r²SCAN+rVV10 with spin–orbit coupling": 2.57, "G₀W₀ from r²SCAN, on HSE06's structure": 3.68}, "valence_band_from_the_vacuum_eV": {"HSE06": -6.31, "screened hybrid": -6.79, "r²SCAN+rVV10": -6.08, "rev-vdW-DF2": -6.02, "r²SCAN+rVV10 with spin–orbit coupling": -6.06}, "static_screening_length_in_r²SCAN+rVV10_Å": 37.5, "carriers_trapped_by_the_perfect_sheet": {"about": "In the same cells and methods, the sheet with no defect was searched for a pair of holes or of electrons that traps itself, from joined atoms and broken bonds, and in HSE06 for a single carrier, from a few distortions. A positive depth means that they are lower trapped than in the band, and a negative one that the state is metastable. No barrier to trapping was calculated, and none of this was checked against a measurement.", "states": [{"carriers": "two electrons", "structure_in_HSE06": "One Ga lies 0.44 Å inwards and 0.91 Å sideways from a site of Ga, with 2 Ga at 2.42 and 2.65 Å and 2 Se at 2.49 Å. From it, that site's other neighbours are 1 Se at 3.48 Å. One Ga lies 0.45 Å inwards and 0.92 Å sideways from a site of Ga, with 2 Ga at 2.42 and 2.65 Å and 2 Se at 2.48 and 2.50 Å. From it, that site's other neighbours are 1 Se at 3.50 Å. Those two sites are 4.51 Å apart.", "transition": "(0/-2)", "below_the_conduction_band_eV": {"HSE06": -0.55, "screened hybrid": -0.11, "r²SCAN+rVV10": -0.57}}, {"carriers": "a hole", "structure_in_HSE06": "No bond is made or broken. The largest moment is 0.08 μB, on Se.", "transition": "(+1/0)", "above_the_valence_band_eV": {"HSE06": -0.27, "screened hybrid": 0.17}}, {"carriers": "two holes", "structure_in_HSE06": "Of the host's atoms, these have drawn apart: Ga–Ga from 2.46 to 4.26 Å.", "transition": "(+2/0)", "above_the_valence_band_eV": {"HSE06": -0.57, "screened hybrid": -0.21, "r²SCAN+rVV10": -0.91}}]}, "formation_energy_eV_per_formula_unit": {"HSE06": -1.42, "r²SCAN+rVV10": -1.26, "rev-vdW-DF2": -1.06}}, "formation_energy_when_neutral_eV": {"caution": "Some of these results are doubtful; see the notes after them.", "from diamond-structure Si, solid Ga (Cmce) and solid Se (P3_121)": {"HSE06": 4.24, "r²SCAN+rVV10": 4.07, "rev-vdW-DF2": 3.59}, "on the two limits": "They are lower bounds, since a guest's own compounds with the host's elements may form first, which can raise them by several eV.", "Ga-rich, with Si from diamond-structure Si": {"HSE06": 2.82, "r²SCAN+rVV10": 2.81, "rev-vdW-DF2": 2.53}, "Se-rich, with Si from diamond-structure Si": {"HSE06": 2.82, "r²SCAN+rVV10": 2.81, "rev-vdW-DF2": 2.53}, "notes_on_the_results": {"caution": ["At the charge 0, r²SCAN+rVV10 has another shape or spin than HSE06, and rev-vdW-DF2 starts from that."]}}, "energy_to_part_it_into_its_two_neutral_defects_eV": {"HSE06": 0.98, "r²SCAN+rVV10": 0.98, "rev-vdW-DF2": 0.62}, "charge_with_the_Fermi_level_at_mid_gap": {"HSE06": "0", "screened hybrid": "0", "r²SCAN+rVV10": "0 or -1", "rev-vdW-DF2": "0"}, "charges_stable_within_the_gap": {"HSE06": [1, 0, -1], "screened hybrid": [1, 0, -1, -2]}, "charge_transition_levels": [{"transition": "(+2/+1)", "from_the_vacuum_eV": {"HSE06": -6.83, "screened hybrid": -6.84, "r²SCAN+rVV10": -6.93, "rev-vdW-DF2": -6.96, "r²SCAN+rVV10 with spin–orbit coupling": -6.93}, "above_the_valence_band_eV": {"HSE06": -0.52, "screened hybrid": -0.05, "r²SCAN+rVV10": -0.85, "rev-vdW-DF2": -0.94, "r²SCAN+rVV10 with spin–orbit coupling": -0.87}, "below_the_conduction_band_eV": {"HSE06": 3.37, "screened hybrid": 3.79, "r²SCAN+rVV10": 3.44, "rev-vdW-DF2": 2.81, "r²SCAN+rVV10 with spin–orbit coupling": 3.44}, "notes_on_the_results": {"caution": ["In HSE06 and the screened hybrid the perfect sheet's own level for trapped holes is deeper than this one or within 0.2 eV of it, so in this step the defect holds them little better, if at all."]}}, {"transition": "(+1/0)", "caution": "Some of these results are doubtful; see the notes after them.", "from_the_vacuum_eV": {"HSE06": -5.07, "screened hybrid": -5.18, "r²SCAN+rVV10": -5.18, "rev-vdW-DF2": -5.2, "r²SCAN+rVV10 with spin–orbit coupling": -5.18}, "above_the_valence_band_eV": {"HSE06": 1.24, "screened hybrid": 1.61, "r²SCAN+rVV10": 0.9, "rev-vdW-DF2": 0.81, "r²SCAN+rVV10 with spin–orbit coupling": 0.87}, "below_the_conduction_band_eV": {"HSE06": 1.61, "screened hybrid": 2.13, "r²SCAN+rVV10": 1.69, "rev-vdW-DF2": 1.05, "r²SCAN+rVV10 with spin–orbit coupling": 1.7}, "notes_on_the_results": {"caution": ["At the charge 0, r²SCAN+rVV10 has another shape or spin than HSE06, and rev-vdW-DF2 starts from that."]}}, {"transition": "(0/-1)", "caution": "Some of these results are doubtful; see the notes after them.", "from_the_vacuum_eV": {"HSE06": -4.72, "screened hybrid": -4.78, "r²SCAN+rVV10": -4.7, "rev-vdW-DF2": -4.77, "r²SCAN+rVV10 with spin–orbit coupling": -4.69}, "above_the_valence_band_eV": {"HSE06": 1.59, "screened hybrid": 2.01, "r²SCAN+rVV10": 1.39, "rev-vdW-DF2": 1.24, "r²SCAN+rVV10 with spin–orbit coupling": 1.36}, "below_the_conduction_band_eV": {"HSE06": 1.26, "screened hybrid": 1.73, "r²SCAN+rVV10": 1.2, "rev-vdW-DF2": 0.62, "r²SCAN+rVV10 with spin–orbit coupling": 1.21}, "notes_on_the_results": {"caution": ["At the charge 0, r²SCAN+rVV10 has another shape or spin than HSE06, and rev-vdW-DF2 starts from that."]}}, {"transition": "(-1/-2)", "from_the_vacuum_eV": {"HSE06": -3.21, "screened hybrid": -3.36, "r²SCAN+rVV10": -3.24, "rev-vdW-DF2": -3.37, "r²SCAN+rVV10 with spin–orbit coupling": -3.24}, "above_the_valence_band_eV": {"HSE06": 3.1, "screened hybrid": 3.43, "r²SCAN+rVV10": 2.84, "rev-vdW-DF2": 2.65, "r²SCAN+rVV10 with spin–orbit coupling": 2.82}, "below_the_conduction_band_eV": {"HSE06": -0.25, "screened hybrid": 0.31, "r²SCAN+rVV10": -0.25, "rev-vdW-DF2": -0.79, "r²SCAN+rVV10 with spin–orbit coupling": -0.25}}], "agreement_of_the_methods": "HSE06, r²SCAN+rVV10 and rev-vdW-DF2 agree on the sign of the formation energy from the elements, and span 0.65 eV, or 15% of the largest. HSE06, screened hybrid, r²SCAN+rVV10 and rev-vdW-DF2 agree on its charge at mid-gap, though a level lies close to there. From the vacuum, the 4 functionals' (+2/+1) levels span 0.13 eV, or 5% of HSE06's gap. From the vacuum, the 4 functionals' (+1/0) levels span 0.13 eV, or 5% of HSE06's gap. From the vacuum, the 4 functionals' (0/-1) levels span 0.08 eV, or 3% of HSE06's gap. From the vacuum, the 4 functionals' (-1/-2) levels span 0.16 eV, or 6% of HSE06's gap.", "states": [{"charge": 2, "method": "HSE06", "net_spin_μB": 1, "structure": "One Si lies 0.06 Å sideways from a site of Ga, with 2 Se at 2.31 Å and 1 Ga at 2.45 Å. A site of Se is empty, and around it Ga–Ga is 4.47 Å, against 3.78 Å in the perfect sheet. The two sites are 2.46 Å apart.", "largest_moments_μB": ["Si 0.52", "Ga 0.07", "Se 0.06", "Se 0.06"], "Bader_charges_e": ["Si +0.89"], "one_electron_levels_in_the_gap_eV": {"HSE06": ["1.96: up, empty, 67% on Ga, 27% on Se, 6% on Si", "2.39: up, empty, 66% on Ga, 29% on Se, 5% on Si", "1.12: down, empty, 38% on Ga, 35% on Si, 27% on Se", "2.21: down, empty, 56% on Ga, 30% on Se, 14% on Si", "2.45: down, empty, 68% on Ga, 29% on Se"], "r²SCAN+rVV10 with spin–orbit coupling": ["0.63: empty", "1.53: empty", "1.75: empty", "1.92: empty", "1.97: empty", "2.37 (×2): empty", "2.45 (×3): empty"]}, "charge_correction_eV": 2.89, "nearest_atoms": ["Si 0.00 -1.12 1.13", "Se -1.79 -2.10 2.22", "Se 1.79 -2.10 2.22", "Ga 0.00 -1.14 -1.32", "Ga 2.23 2.40 1.04", "Ga -2.24 2.40 1.04", "Se 1.87 4.37 2.37", "Se -1.88 4.37 2.37", "Se 3.76 1.12 2.38", "Se -3.76 1.12 2.38", "Ga 1.87 -4.42 1.16", "Ga -1.87 -4.42 1.16", "Ga 3.80 -1.03 1.15", "Ga -3.80 -1.02 1.15"]}, {"charge": 1, "method": "HSE06", "net_spin_μB": 0, "structure": "One Si lies 0.45 Å sideways from a site of Ga, with 2 Se at 2.37 and 2.42 Å and 1 Ga at 2.45 Å. A site of Se is empty, and around it Ga–Ga is 3.95 Å, against 3.78 Å in the perfect sheet. The two sites are 2.46 Å apart.", "Bader_charges_e": ["Si +0.62"], "one_electron_levels_in_the_gap_eV": {"HSE06": ["0.06: filled, 54% on Se, 35% on Ga, 11% on Si", "2.13: empty, 61% on Ga, 30% on Se, 9% on Si", "2.25: empty, 49% on Ga, 35% on Se, 16% on Si"], "r²SCAN+rVV10 with spin–orbit coupling": ["1.67 (×2): empty", "1.80 (×2): empty", "2.41 (×2): empty"]}, "charge_correction_eV": 0.72, "nearest_atoms": ["Si 0.09 -0.89 1.11", "Se -1.73 -2.11 2.14", "Se 1.72 -2.26 2.15", "Ga 1.68 1.67 1.07", "Ga -0.05 -1.30 -1.30", "Ga -2.24 2.13 0.99", "Se 1.68 3.90 2.27", "Ga -1.90 -4.48 1.15", "Ga 3.76 -1.29 1.12", "Se 3.62 0.84 2.32", "Se -1.99 4.11 2.33", "Ga -3.83 -1.23 1.12", "Se -3.84 0.93 2.33", "Ga 1.78 -4.56 1.11"], "next_states_found": [{"higher_by_eV": {"HSE06": 0.01}, "net_spin_μB": 0, "structure": "One Si lies 0.40 Å sideways from a site of Ga, with 2 Se at 2.41 Å and 1 Ga at 2.44 Å. A site of Se is empty, and around it Ga–Ga is 3.99 Å, against 3.78 Å in the perfect sheet. The two sites are 2.46 Å apart."}]}, {"charge": 0, "method": "HSE06", "net_spin_μB": 1, "structure": "One Si lies 0.20 Å sideways from a site of Ga, with 2 Se at 2.37 Å and 1 Ga at 2.46 Å. A site of Se is empty, and around it Ga–Ga is 2.83 Å, against 3.78 Å in the perfect sheet. The two sites are 2.46 Å apart.", "largest_moments_μB": ["Si 0.25", "Ga 0.12", "Ga 0.12"], "Bader_charges_e": ["Si +0.72"], "one_electron_levels_in_the_gap_eV": {"HSE06": ["0.03: up, filled, 65% on Se, 35% on Ga", "0.10: up, filled, 54% on Se, 36% on Ga, 11% on Si", "0.94: up, filled, 47% on Ga, 35% on Se, 18% on Si", "2.56: up, empty, 54% on Ga, 36% on Se, 10% on Si", "0.03: down, filled, 65% on Se, 35% on Ga", "0.31: down, filled, 45% on Se, 42% on Ga, 13% on Si", "1.73: down, empty, 45% on Ga, 33% on Se, 22% on Si", "2.66: down, empty, 54% on Ga, 36% on Se, 10% on Si"], "r²SCAN+rVV10 with spin–orbit coupling": ["0.04 (×2): filled", "0.84: filled", "1.38: empty", "1.92: empty", "2.03: empty"]}, "nearest_atoms": ["Si 0.00 -0.99 1.12", "Ga 1.41 2.02 1.15", "Ga -1.42 2.03 1.15", "Se -1.74 -2.21 2.16", "Se 1.74 -2.22 2.16", "Ga 0.00 -1.23 -1.33", "Se 3.50 1.02 2.28", "Se -3.51 1.02 2.28", "Se 1.82 4.22 2.34", "Se -1.83 4.22 2.34", "Ga 3.73 -1.13 1.14", "Ga -3.73 -1.13 1.14", "Ga -1.85 -4.48 1.12", "Ga 1.85 -4.49 1.12"], "next_states_found": [{"higher_by_eV": {"HSE06": 0.02}, "net_spin_μB": 1, "structure": "One Si lies 0.77 Å sideways from a site of Ga, with 1 Ga at 2.45 Å and 2 Se at 2.54 Å. A site of Se is empty, and around it Ga–Ga is 3.61 Å, against 3.78 Å in the perfect sheet. The two sites are 2.46 Å apart."}]}, {"charge": -1, "method": "HSE06", "net_spin_μB": 0, "structure": "One Si lies 0.07 Å inwards and 1.20 Å sideways from a site of Ga, with 3 Ga at 2.44, 2.48 and 2.57 Å and 1 Se at 2.50 Å. From it, that site's other neighbours are 1 Se at 3.44 Å. A site of Se is empty, and around it Ga–Ga is 3.67 Å, against 3.78 Å in the perfect sheet. The two sites are 2.46 Å apart. The sheet bends by 0.2 Å across the cell.", "Bader_charges_e": ["Si +0.13"], "one_electron_levels_in_the_gap_eV": {"HSE06": ["0.06: filled, 64% on Se, 35% on Ga", "0.09: filled, 62% on Se, 35% on Ga", "0.19: filled, 64% on Se, 33% on Ga", "0.72: filled, 42% on Se, 40% on Ga, 17% on Si", "2.60: empty, 43% on Ga, 37% on Se, 20% on Si"], "r²SCAN+rVV10 with spin–orbit coupling": ["0.05 (×2): filled", "0.09 (×2): filled", "0.19 (×2): filled", "0.73 (×2): filled", "2.17 (×2): empty"]}, "charge_correction_eV": 0.73, "nearest_atoms": ["Si -0.19 0.05 1.10", "Se -1.53 -1.75 2.21", "Ga 1.80 1.66 1.15", "Ga 0.03 -0.81 -1.18", "Ga -1.85 1.88 0.91", "Se 2.03 -2.19 2.47", "Se 1.88 4.06 2.23", "Ga -1.63 -4.16 1.26", "Se -1.77 4.09 2.18", "Ga -3.66 -1.02 1.17", "Ga 2.06 -4.29 1.38", "Se 3.84 1.01 2.39", "Ga 3.87 -1.22 1.34", "Ga 1.91 2.10 -1.31", "Ga -1.90 2.24 -1.52"], "next_states_found": [{"higher_by_eV": {"HSE06": 0.08}, "net_spin_μB": 0, "structure": "One Ga lies 1.17 Å sideways from a site of Ga, with 2 Ga at 2.50 and 2.56 Å, 1 Si at 2.56 Å and 1 Se at 2.76 Å. From it, that site's other neighbours are 1 Se at 3.23 Å. One Si lies 0.13 Å inwards and 0.28 Å sideways from a site of Ga, with 2 Se at 2.34 and 2.41 Å and 2 Ga at 2.44 and 2.56 Å. A site of Se is empty. The sheet bends by 0.2 Å across the cell."}, {"higher_by_eV": {"HSE06": 0.15}, "net_spin_μB": 0, "structure": "One Si lies 0.21 Å sideways from a site of Ga, with 2 Se at 2.41 Å and 1 Ga at 2.45 Å. A site of Se is empty, and around it Ga–Ga is 2.57 Å, against 3.78 Å in the perfect sheet. The two sites are 2.46 Å apart. Of the host's atoms, these have drawn together: Ga–Ga from 3.78 to 2.57 Å."}]}, {"charge": -2, "method": "HSE06", "net_spin_μB": 1, "structure": "One Si lies 1.02 Å inwards and 0.77 Å sideways from a site of Se, with 3 Ga at 2.44 (×2) and 2.47 Å. A site of Ga is empty, and around it Ga–Se is 4.09 Å, against 4.22 Å in the perfect sheet and Se–Se is 3.80 Å, against 3.78 Å in the perfect sheet. The two sites are 2.46 Å apart. The sheet bends by 0.2 Å across the cell.", "largest_moments_μB": ["Si 0.47", "Ga 0.06", "Ga 0.06", "Se 0.06", "Se 0.06"], "Bader_charges_e": ["Si -0.05"], "one_electron_levels_in_the_gap_eV": {"HSE06": ["0.05: up, filled, 62% on Se, 33% on Ga, 5% on Si", "0.28: up, filled, 65% on Se, 34% on Ga", "0.33: up, filled, 63% on Se, 32% on Ga, 5% on Si", "0.77: up, filled, 45% on Se, 40% on Ga, 16% on Si", "1.49: up, filled, 35% on Si, 34% on Se, 31% on Ga", "0.13: down, filled, 60% on Se, 36% on Ga, 5% on Si", "0.30: down, filled, 66% on Se, 33% on Ga", "0.38: down, filled, 63% on Se, 30% on Ga, 6% on Si", "0.89: down, filled, 43% on Se, 41% on Ga, 16% on Si", "2.69: down, empty, 36% on Ga, 33% on Si, 31% on Se"], "r²SCAN+rVV10 with spin–orbit coupling": ["0.08: filled", "0.13: filled", "0.28 (×2): filled", "0.34: filled", "0.38: filled", "0.81: filled", "0.89: filled", "1.47: filled", "2.37: empty"]}, "charge_correction_eV": 2.92, "nearest_atoms": ["Si 0.00 0.22 1.38", "Ga 0.00 -0.81 -0.88", "Ga 1.83 1.81 1.08", "Ga -1.83 1.81 1.08", "Se 1.90 -2.20 2.47", "Se -1.90 -2.20 2.47", "Se -1.84 4.08 2.24", "Se 1.84 4.08 2.24", "Ga -1.90 -4.34 1.43", "Ga 1.90 -4.34 1.43", "Ga 3.76 -1.23 1.34", "Ga -3.76 -1.23 1.34", "Se 3.80 1.01 2.36", "Se -3.80 1.01 2.36"]}], "lowest_neutral_shapes_of_the_search": [{"method": "r²SCAN+rVV10, roughly, in the small cell", "above_the_lowest_eV": 0.0, "net_spin_μB": 1, "structure": "One Si lies 0.34 Å sideways from a site of Ga, with 2 Se at 2.37 and 2.42 Å and 1 Ga at 2.45 Å. A site of Se is empty, and around it Ga–Ga is 2.91 Å, against 3.75 Å in the perfect sheet. The two sites are 2.46 Å apart."}, {"method": "r²SCAN+rVV10, roughly, in the small cell", "above_the_lowest_eV": 0.02, "net_spin_μB": 1, "structure": "One Si lies 0.25 Å sideways from a site of Ga, with 2 Se at 2.38 Å and 1 Ga at 2.45 Å. A site of Se is empty, and around it Ga–Ga is 2.85 Å, against 3.75 Å in the perfect sheet. The two sites are 2.46 Å apart."}, {"method": "r²SCAN+rVV10, roughly, in the small cell", "above_the_lowest_eV": 0.06, "net_spin_μB": 1, "structure": "One Si lies 0.76 Å sideways from a site of Ga, with 2 Ga at 2.44 and 2.78 Å and 2 Se at 2.54 and 2.58 Å. A site of Se is empty, and around it Ga–Ga is 3.56 Å, against 3.75 Å in the perfect sheet. The two sites are 2.45 Å apart."}], "run_times": ["r²SCAN+rVV10 single point in our DFT code (48 atoms): 17 s on 4 vCPUs (AMD EPYC).", "r²SCAN+rVV10 rough relaxations of the search, up to eight in turn, in our DFT code, 16 runs (47 atoms): 131 to 1,664 s each on 4 vCPUs (AMD EPYC 9755).", "relaxations with a learned potential, and not DFT (47 atoms): 9 s on one shared H100.", "r²SCAN+rVV10 single point in our DFT code, 7 runs (143 to 144 atoms): 64 to 284 s each on 16 vCPUs (AMD EPYC, AMD EPYC 9755).", "r²SCAN+rVV10 relaxation in our DFT code, 11 runs (143 atoms): 208 to 1,064 s each on 16 vCPUs (AMD EPYC 9755).", "HSE06 single point in our DFT code (144 atoms): 14 s on one H200.", "HSE06 relaxation in our DFT code, 17 runs (143 atoms): 16 to 36 s each on one H100.", "HSE06 search for a lower electronic state in our DFT code, 8 runs (143 atoms): 42 to 55 s each on one H100.", "r²SCAN+rVV10 search for a lower electronic state in our DFT code, 6 runs (143 atoms): 512 to 774 s each on 16 vCPUs (AMD EPYC 9755).", "screened hybrid single point in our DFT code (144 atoms): 48 s on one H200.", "screened hybrid single point with a search for a lower electronic state in our DFT code, 5 runs (143 atoms): 69 to 141 s each on one H100.", "rev-vdW-DF2 single point in our DFT code (144 atoms): 47 s on 16 vCPUs (AMD EPYC).", "rev-vdW-DF2 relaxation with a search for a lower electronic state in our DFT code, 5 runs (143 atoms): 167 to 658 s each on 16 vCPUs (AMD EPYC 9755).", "r²SCAN+rVV10 spin–orbit single point in our DFT code (144 atoms): 16 s on one H200.", "r²SCAN+rVV10 spin–orbit single point with a search for a lower electronic state in our DFT code, 5 runs (143 atoms): 15 to 53 s each on one H100."]}